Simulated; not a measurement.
{"series": "Mn on Ta's site in different crystals", "what_changes": "the host, in order of its band gap", "about": "These values are gathered from the members' own records, and the series may have further members that aren't given here. A pair of members is compared in the methods that have both. The methods disagree on it if two put it in opposite orders, each by more than any stated margin, and it's otherwise too close to tell if one is within that margin. Signs are counted likewise. A percentage is null where the mean size is within the margin. Agreement between methods doesn't show that they're right.", "quantities": [{"quantity": "the donor level, at which it stops being positive, in eV below the conduction-band bottom", "methods_and_checks": ["Each member is one guest atom in a supercell at one k-point, corrected for the cell's size, and usually by a larger cell in r²SCAN, which in narrow gaps has four. With VASP its structures were searched for in PBEsol and relaxed in r²SCAN, with rVV10 where that is named. The hybrids HSE06 and DD-RSH-CAM, in our DFT code, start mainly from those and from each other's, and r²SCAN's levels are set against HSE06's band edges, so the three aren't independent. Spin–orbit coupling is left out. Where an element has several sites, members may be on different ones. A value that isn't settled is left out, and the members' own records have further doubts. On 104 measured levels r²SCAN was 14% of the gap off on average, which passed our mark. It missed on 3d metals on a site and in Ge. On 105 measured levels HSE06 was 13% of the gap off on average, which passed our mark. It missed on 3d metals on a site, on interstitials and in Ge. On 98 measured levels DD-RSH-CAM was 16% of the gap off on average, which passed our mark. It missed on 3d metals on a site, on interstitials, in Ge, on single acceptors, on interstitial hydrogen and on 3d metals. The tests of the method as it's run here weren't blind: the calculation, and our rules for which values count, were refined after results on those cases had been seen, though nothing was fitted to them. In earlier blind tests against measurement, all three passed our mark on hydrogen and missed it on single donors, and r²SCAN passed it on 3d metals and missed it on single acceptors. A level in the gap is never negative, so the tally of signs says nothing here."], "members": [{"member": "Ta3N5 (Cmcm)", "note": "It is (+1/−1) in each method.", "r²SCAN": 1.93, "HSE06": 2.11, "DD-RSH-CAM": 2.06}, {"member": "Ta2O5 (C2/c)", "r²SCAN": 3.92, "HSE06": 3.9, "DD-RSH-CAM": 3.94}, {"member": "LiTaO3 (R3c)", "note": "It isn't settled in DD-RSH-CAM.", "r²SCAN": 4.29, "HSE06": 4.32}], "agreement": {"margin": 0.05, "all methods": {"on_each_member's_sign": {"agree": 3, "disagree": 0}, "on_each_pair's_order": {"agree": 3, "disagree": 0}}, "HSE06 against r²SCAN": {"on_each_member's_sign": {"agree": 3, "disagree": 0}, "on_each_pair's_order": {"agree": 3, "disagree": 0}, "mean_difference": 0.0633, "mean_absolute_difference_as_percent_of_the_mean_size": 2.3, "mean_absolute_difference_in_changes_between_members_as_percent_of_their_mean_size": 8.5}, "DD-RSH-CAM against r²SCAN": {"on_each_member's_sign": {"agree": 2, "disagree": 0}, "on_each_pair's_order": {"agree": 1, "disagree": 0}, "mean_difference": 0.075, "mean_absolute_difference_as_percent_of_the_mean_size": 2.6, "mean_absolute_difference_in_changes_between_members_as_percent_of_their_mean_size": 5.5}}}, {"quantity": "the acceptor level, at which it turns negative, in eV above the valence-band top", "methods_and_checks": ["Each member is one guest atom in a supercell at one k-point, corrected for the cell's size, and usually by a larger cell in r²SCAN, which in narrow gaps has four. With VASP its structures were searched for in PBEsol and relaxed in r²SCAN, with rVV10 where that is named. The hybrids HSE06 and DD-RSH-CAM, in our DFT code, start mainly from those and from each other's, and r²SCAN's levels are set against HSE06's band edges, so the three aren't independent. Spin–orbit coupling is left out. Where an element has several sites, members may be on different ones. A value that isn't settled is left out, and the members' own records have further doubts. On 104 measured levels r²SCAN was 14% of the gap off on average, which passed our mark. It missed on 3d metals on a site and in Ge. On 105 measured levels HSE06 was 13% of the gap off on average, which passed our mark. It missed on 3d metals on a site, on interstitials and in Ge. On 98 measured levels DD-RSH-CAM was 16% of the gap off on average, which passed our mark. It missed on 3d metals on a site, on interstitials, in Ge, on single acceptors, on interstitial hydrogen and on 3d metals. The tests of the method as it's run here weren't blind: the calculation, and our rules for which values count, were refined after results on those cases had been seen, though nothing was fitted to them. In earlier blind tests against measurement, all three passed our mark on hydrogen and missed it on single donors, and r²SCAN passed it on 3d metals and missed it on single acceptors. A level in the gap is never negative, so the tally of signs says nothing here."], "members": [{"member": "Ta3N5 (Cmcm)", "note": "It is (+1/−1) in each method.", "r²SCAN": 0.34, "HSE06": 0.16, "DD-RSH-CAM": 0.25}, {"member": "Ta2O5 (C2/c)", "r²SCAN": 1.22, "HSE06": 1.18, "DD-RSH-CAM": 2.08}, {"member": "LiTaO3 (R3c)", "note": "It isn't settled in DD-RSH-CAM.", "r²SCAN": 1.28, "HSE06": 1.2}], "agreement": {"margin": 0.05, "all methods": {"on_each_member's_sign": {"agree": 3, "disagree": 0}, "on_each_pair's_order": {"agree": 2, "disagree": 0, "too_close_to_tell": 1}}, "HSE06 against r²SCAN": {"on_each_member's_sign": {"agree": 3, "disagree": 0}, "on_each_pair's_order": {"agree": 2, "disagree": 0, "too_close_to_tell": 1}, "mean_difference": -0.1, "mean_absolute_difference_as_percent_of_the_mean_size": 10.6, "mean_absolute_difference_in_changes_between_members_as_percent_of_their_mean_size": 14.9}, "DD-RSH-CAM against r²SCAN": {"on_each_member's_sign": {"agree": 2, "disagree": 0}, "on_each_pair's_order": {"agree": 1, "disagree": 0}, "mean_difference": 0.385, "mean_absolute_difference_as_percent_of_the_mean_size": 60.9, "mean_absolute_difference_in_changes_between_members_as_percent_of_their_mean_size": 108.0}}}, {"quantity": "formation energy from the elements at 0 K, with the Fermi level in mid-gap, in eV", "methods_and_checks": ["The guest comes from its element at 0 K, and any atom that it replaces returns to its own, so no compound limits their chemical potentials. The Fermi level is in the middle of HSE06's gap, and each method has its own lowest charge there. The elements have r²SCAN's structures and magnetic orders in each method, but for weak moments and moves worth under 0.05 eV, and any change that r²SCAN found in a larger supercell is added in each. Unless it's noted otherwise, the r²SCAN and rev-vdW-DF2 values are VASP's, shifted by our DFT code's difference from it on single points in r²SCAN. The HSE06 value comes from the same code and supercells as its levels, with no dispersion forces. The rev-vdW-DF2 value comes from single points in VASP on r²SCAN's structures and spins, at each charge within 0.5 eV of the lowest in r²SCAN. HSE06's and rev-vdW-DF2's formation energies haven't been checked against measurements."], "members": [{"member": "Ta3N5 (Cmcm)", "note": "HSE06's value rests on elemental Mn and Ta, and a hybrid is poorly suited to a magnetic metal.", "r²SCAN": 3.7, "HSE06": 4.07, "rev-vdW-DF2": 3.6}, {"member": "Ta2O5 (C2/c)", "note": "HSE06's value rests on elemental Mn and Ta, and a hybrid is poorly suited to a magnetic metal.", "r²SCAN": 5.26, "HSE06": 5.62, "rev-vdW-DF2": 5.19}, {"member": "LiTaO3 (R3c)", "note": "HSE06's value rests on elemental Mn and Ta, and a hybrid is poorly suited to a magnetic metal.", "r²SCAN": 5.19, "HSE06": 5.55, "rev-vdW-DF2": 5.16}], "agreement": {"margin": 0.1, "all methods": {"on_each_member's_sign": {"agree": 3, "disagree": 0}, "on_each_pair's_order": {"agree": 2, "disagree": 0, "too_close_to_tell": 1}}, "HSE06 against r²SCAN": {"on_each_member's_sign": {"agree": 3, "disagree": 0}, "on_each_pair's_order": {"agree": 2, "disagree": 0, "too_close_to_tell": 1}, "mean_difference": 0.363, "mean_absolute_difference_as_percent_of_the_mean_size": 7.7, "mean_absolute_difference_in_changes_between_members_as_percent_of_their_mean_size": 0.6}, "rev-vdW-DF2 against r²SCAN": {"on_each_member's_sign": {"agree": 3, "disagree": 0}, "on_each_pair's_order": {"agree": 2, "disagree": 0, "too_close_to_tell": 1}, "mean_difference": -0.0667, "mean_absolute_difference_as_percent_of_the_mean_size": 1.4, "mean_absolute_difference_in_changes_between_members_as_percent_of_their_mean_size": 4.5}}}]}